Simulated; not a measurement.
{"reaction": "SnMe3(OAc) → SnMe3 + OAc", "what": "Loss of OAc from (acetato)trimethyltin as a radical, in the gas", "ligands": {"Me": "methyl", "OAc": "acetato"}, "about": "Each species is calculated as one uncharged molecule in vacuum, in its lowest form found, whatever its form in a real solid, liquid or vapour. Molecules are chosen to fill series, and some have never been made.", "series": ["Loss of OAc from MMe3(OAc) as a radical, in the gas", "Loss of X from SnMe3X as a radical, in the gas"], "method": {"program": "The DFT code, in Gaussian basis sets, with all electrons and scalar relativity (X2C).", "structures": "Shapes, conformers and spins were searched with the learned potential OrbMol-v2. The lowest few of each spin were then relaxed in PBE0-D3(BJ), which also gave the harmonic vibrations. That used x2c-TZVPPall on C and H, and the energies' basis on other atoms.", "energies": "Single points on those structures, each with a search for lower electronic states, in x2c-TZVPPall (quadruple zeta from K on) with added diffuse functions, and with no counterpoise correction. Open shells are unrestricted, and so is a singlet where that lowers it. Each species has the spin that is lowest in ωB97M-V, which is the main method. ωB97M(2) is a double hybrid.", "CCSD(T)": "On restricted Hartree–Fock orbitals, in x2c-TZVPPall, plus MP2's change on going to x2c-QZVPPall with added diffuse functions. Hf to Hg instead have cc-pwCVTZ-PP and cc-pwCVQZ-PP, with core potentials. The valence is correlated, with any shells just under it, and the rest is frozen. It isn't extrapolated to a complete basis. Where CCSD(T)'s reference wasn't Hartree–Fock's lowest determinant, both runs of MP2 kept that reference, by maximum overlap. ", "thermal_terms": "An ideal gas at 1 bar, of rigid rotors with PBE0-D3(BJ)'s unscaled harmonic vibrations. The entropy of modes under about 100 cm⁻¹ is damped by Grimme's formula. Only one conformer counts, so entropies and free energies of floppy molecules are rough. All the methods share these terms, and the spin–orbit shift.", "charges_and_bond_orders": "Intrinsic charges and spin populations come from the DFT code's own form of intrinsic atomic orbitals, and bond orders are Wiberg–Mayer indices in similar orbitals.", "spin_orbit_coupling": "Its shift is that of self-consistent two-component PBE0, in a triple-zeta basis with spin–orbit core potentials on heavy atoms. A light degenerate radical has its first-order lowering instead, and a free F, Cl or Br atom has its hydride's shift plus that lowering (an atom's from the DFT code's built-in PBE atom)."}, "check_against_measurements": "This reaction counts as unchecked, as the check had too few cases like it. On 36 measured main-group bond enthalpies (nearly all to H, halogens or alkyls, and none of them to Ga or In), ωB97M-V is off by a mean of 10 kJ/mol (3.1%), and passes the marks that were set beforehand.", "check_of_the_search": "Of 139 random reactions that were searched again, with 2.5 times the effort and other random starts, 0 of 263 species and 2 of 32 saddles came out over 4 kJ/mol lower. The largest fall in a barrier was 41 kJ/mol (13%). The reaction enthalpies moved by a mean of 0.1 kJ/mol (0.04%). That leaves out 1 whose repeat hadn't ended.", "doubts": ["Some of these results are doubtful; see the notes after them."], "products_less_reactants": {"enthalpy_at_298_K_kJ_per_mol": {"ωB97M-V": 410.8, "PBE0-D3(BJ)": 382.5, "r²SCAN-D4": 366.5, "ωB97M(2)": 410.1, "CCSD(T)": 410.6}, "agreement": "The 5 values agree on its sign. They span 44 kJ/mol, or 11% of ωB97M-V's.", "its_parts_kJ_per_mol": {"ωB97M-V electronic energy": 423.9, "spin–orbit shift": -0.4, "PBE0-D3(BJ) zero-point energy": -13.2, "heating to 298 K": 0.5}, "PBE0-D3(BJ)_entropy_at_298_K_J_per_mol_K": 175, "ωB97M-V_Gibbs_energy_at_1_bar_kJ_per_mol": {"298 K": 359, "500 K": 321, "700 K": 284}, "D3(BJ)_dispersion's_part_of_PBE0's_value_kJ_per_mol": 10.5}, "the_broken_bond_in_PBE0-D3(BJ)": {"ligand": "OAc", "binds": "by 1 of its 2 possible donor atoms", "distances_Å": {"Sn–O": [2.068, 2.781]}, "sum_of_those_bonds'_orders": 0.61, "relaxed_force_constant_N_per_m": 177, "ligand's_intrinsic_charge_e": -0.56, "ligand's_Bader_charge_e": -0.73, "electronic_energy_to_part_the_unrelaxed_fragments_kJ_per_mol": 422, "their_relaxation_afterwards_kJ_per_mol": {"the rest": -11, "the ligand": -15}}, "ceilings_on_the_rate": {"method": "A rough ceiling, as no path was searched: the equilibrium constant, times the rate at which the two products would rejoin if every collision of hard spheres 5 Å across did so, and at most kT/h. A barrier to rejoining, a change of spin or the need to line up makes the real rate lower, perhaps by powers of ten. It's the forward rate alone, in the high-pressure limit, so a small molecule at a reactor's pressure can be far slower, and a surface far faster. The rates aren't checked against measurements, and an error of 10 kJ/mol changes one 8-fold at 300 °C. The methods share their entropies, whose error can be tenfold too, and isn't in the spread.", "200 °C": {"log10_of_the_rate_per_s": {"ωB97M-V": -26.2, "PBE0-D3(BJ)": -23.1, "r²SCAN-D4": -21.3, "ωB97M(2)": -26.2, "CCSD(T)": -26.2}, "spread_across_methods_in_powers_of_ten": 4.9, "in_ωB97M-V": {"set_by": "the products' parting", "ΔH_kJ_per_mol": 409, "log10_of_the_prefactor_of_exp(−ΔH/RT)_per_s": 19.0}}, "300 °C": {"log10_of_the_rate_per_s": {"ωB97M-V": -18.3, "PBE0-D3(BJ)": -15.7, "r²SCAN-D4": -14.3, "ωB97M(2)": -18.2, "CCSD(T)": -18.3}, "spread_across_methods_in_powers_of_ten": 4.0, "in_ωB97M-V": {"set_by": "the products' parting", "ΔH_kJ_per_mol": 408, "log10_of_the_prefactor_of_exp(−ΔH/RT)_per_s": 18.9}}, "400 °C": {"log10_of_the_rate_per_s": {"ωB97M-V": -12.7, "PBE0-D3(BJ)": -10.5, "r²SCAN-D4": -9.3, "ωB97M(2)": -12.7, "CCSD(T)": -12.7}, "spread_across_methods_in_powers_of_ten": 3.4, "in_ωB97M-V": {"set_by": "the products' parting", "ΔH_kJ_per_mol": 407, "log10_of_the_prefactor_of_exp(−ΔH/RT)_per_s": 18.9}}}, "species": [{"species": "SnMe3(OAc)", "name": "(acetato)trimethyltin", "formula": "C5H12O2Sn", "spin": "singlet", "starts_relaxed": {"by the learned potential": 32, "by DFT, until clearly higher": 1}, "in_PBE0-D3(BJ)": {"bonds_to_the_centre": [{"ligand": "Me", "count": 3, "distances_Å": {"Sn–C": 2.13}, "bond_order": 0.88, "relaxed_force_constant_N_per_m": 222, "ligand's_intrinsic_charge_e": -0.26}, {"ligand": "OAc", "count": 1, "binds": "by 1 of its 2 possible donor atoms", "distances_Å": {"Sn–O": [2.068, 2.781]}, "sum_of_those_bonds'_orders": 0.61, "relaxed_force_constant_N_per_m": 177, "ligand's_intrinsic_charge_e": -0.56}], "angles_degrees": {"C–Sn–C": [112, 118], "C–Sn–O": [97, 108]}, "centre's_charge_e": {"intrinsic": 1.37, "Bader": 1.8}, "dipole_moment_D": 1.53, "highest_filled_level_eV": -7.56, "orbital_gap_eV": 7.14, "zero_point_energy_kJ_per_mol": 418.4, "entropy_at_298_K_J_per_mol_K": 483, "strongest_harmonic_infrared_bands_[cm⁻¹,km/mol]": [[703, 64], [790, 120], [1348, 151], [1412, 263], [1730, 234]], "atoms_Å": "Sn 0.000 0.000 0.000; C 1.937 -0.780 -0.418; H 2.707 -0.091 -0.070; H 2.057 -1.731 0.099; H 2.038 -0.940 -1.489; C -0.221 0.543 2.058; H 0.411 1.400 2.294; H 0.067 -0.292 2.696; H -1.258 0.804 2.264; C -0.783 1.486 -1.309; H -0.537 1.228 -2.337; H -1.867 1.521 -1.199; H -0.373 2.464 -1.060; O -1.329 -1.585 0.028; C -1.381 -2.115 -1.165; C -2.314 -3.282 -1.294; O -0.717 -1.682 -2.094; H -3.326 -2.970 -1.032; H -2.294 -3.673 -2.307; H -2.025 -4.060 -0.585"}}, {"species": "SnMe3", "name": "trimethyltin", "formula": "C3H9Sn", "spin": "doublet", "⟨S²⟩_in_ωB97M-V": 0.752, "starts_relaxed": {"by the learned potential": 16, "by DFT, until clearly higher": 1}, "in_PBE0-D3(BJ)": {"bonds_to_the_centre": [{"ligand": "Me", "count": 3, "distances_Å": {"Sn–C": 2.164}, "bond_order": 0.91, "relaxed_force_constant_N_per_m": 194, "ligand's_intrinsic_charge_e": -0.28}], "angles_degrees": {"C–Sn–C": [108]}, "centre's_charge_e": {"intrinsic": 0.84, "Bader": 1.14}, "centre's_intrinsic_spin_population": 0.81, "dipole_moment_D": 0.38, "highest_filled_level_eV": -5.3, "orbital_gap_eV": 2.93, "zero_point_energy_kJ_per_mol": 280.2, "entropy_at_298_K_J_per_mol_K": 373, "strongest_harmonic_infrared_bands_[cm⁻¹,km/mol]": [[513, 70], [776, 134], [3052, 39], [3145, 23], [3166, 16]], "atoms_Å": "Sn 0.000 0.000 0.000; C 1.465 -0.328 1.559; H 2.473 -0.183 1.174; H 1.284 0.391 2.361; H 1.377 -1.337 1.961; C -1.965 -0.223 0.880; H -2.063 0.494 1.698; H -2.096 -1.230 1.273; H -2.740 -0.026 0.140; C 0.196 2.050 -0.667; H -0.552 2.279 -1.426; H 0.046 2.709 0.191; H 1.188 2.225 -1.080"}}, {"species": "OAc", "name": "the neutral radical of the acetato ligand", "formula": "C2H3O2", "smiles": "CC([O])=O", "spin": "doublet", "⟨S²⟩_in_ωB97M-V": 0.757}], "notes_on_the_results": {"doubts": ["The DFT code warned of OAc in CCSD(T) (other roots, reference not lowest), so that method's value is less sure."]}, "run_times": ["search over shapes, conformers and spins, with the learned potential OrbMol-v2, 3 runs (7 to 20 atoms): 19 to 266 s each on 4 vCPUs (AMD EPYC).", "PBE0-D3(BJ) relaxations and vibrations, in the DFT code (20 atoms): 237 s on 8 vCPUs (AMD EPYC).", "single points in four functionals, with PBE0's charges and bond orders, in the DFT code (20 atoms): 196 s on 8 vCPUs (AMD EPYC).", "PBE0-D3(BJ) relaxations and vibrations, in the DFT code, 2 runs (7 to 13 atoms): 73 to 248 s each on 4 vCPUs (AMD EPYC).", "single points in four functionals, with PBE0's charges and bond orders, in the DFT code, 2 runs (7 to 13 atoms): 21 to 102 s each on 4 vCPUs (AMD EPYC).", "PBE0 single points without and with spin–orbit coupling, in the DFT code (20 atoms): 19 s on 8 vCPUs (AMD EPYC).", "CCSD(T) in a triple-zeta basis, and MP2 in a quadruple-zeta one, in the DFT code (20 atoms): 269 s on 32 vCPUs (AMD EPYC).", "PBE0 single points without and with spin–orbit coupling, in the DFT code, 2 runs (7 to 13 atoms): 17 to 35 s each on 4 vCPUs (AMD EPYC).", "CCSD(T) in a triple-zeta basis, and MP2 in a quadruple-zeta one, in the DFT code (13 atoms): 183 s on 16 vCPUs (AMD EPYC).", "CCSD(T) in a triple-zeta basis, and MP2 in a quadruple-zeta one, in the DFT code, 2 runs (7 atoms): 58 to 77 s each on 8 vCPUs (AMD EPYC, Intel Xeon).", "PBE0-D3(BJ) single points of the two unrelaxed fragments, in the DFT code (13 atoms): 9 s on 4 vCPUs (AMD EPYC)."]}